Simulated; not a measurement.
{"material": "amorphous La₂O₃", "defect": "N in place of O", "method": "These results are calculated by density functional theory, in the hybrid HSE06 unless a key names another functional. The film is modelled by 6 periodic cells, with no surface, which were chosen from 9 for a low energy and a wide gap. First the learned potential PET-MAD-S 1.6 quenched them from the melt at about 400 K/ps, with springs to keep hot anions from pairing. r²SCAN then aged each by keeping whichever of over 100 local disturbances lowered it, and r²SCAN+rVV10 relaxed it to zero stress. Plain r²SCAN then relaxed its atoms once more. Each site is a random O atom of a cell. The film only relaxes about the defect, and isn't melted or annealed with it, so an impurity that was there during growth may be bonded otherwise. Our plane-wave PAW DFT code relaxed each charge at fixed volume and spin, first in r²SCAN (500 eV) from distorted starts and from the neighbouring charges' structures, and then in HSE06 (450 eV) from the best of those, at Γ. Spin–orbit coupling and zero-point motion are left out. Charged cells have Kumagai and Oba's correction, and vertical levels that of Gake et al., both in our own code, with the film's dielectric constants from perturbation theory in r²SCAN, at Γ in one to three of its cells.", "known_error": "In our tests, mostly on vacancies, H and main-group guests in oxides and nitrides, a site's thermodynamic level in HSE06 moved by 0.05 eV in VASP at the same structures (root mean square), by 0.2 in a cell four times as large, and by 0.2 with 60% more starts, which moved a mean of six sites by 0.1. Most hardly moved, and a few by 1 eV or more. Those starts moved HSE06's vertical levels by 0.4 eV, and formation energies in both HSE06 and r²SCAN by 0.2, apart from two sites in Si₃N₄. Where we compared them, HSE06's gaps of such cells lay from about 1.5 eV under measured ones (SiO₂ and AlN) to about 1 over (Nb₂O₅), so whether a level near an edge is in a real film's gap isn't settled.", "check_against_measurements": "In HSE06, eleven vertical levels in amorphous oxides were 0.9 eV from measured absorption, photoemission and detrapping energies (root mean square), which misses our bar of 0.6, though an absorption also has the attraction that these leave out. The error in a change was 1.2 eV, against 2.1 for predicting none. HSE06's thermodynamic levels in two silicate glasses failed against redox potentials in melts: under 80% of pairs were in order, and changes were worse than predicting none. A melt compensates each charge and these cells don't, and the errors follow the defect's charge, by about 1 eV for each unit.", "definitions": "A level is the Fermi level at which two relaxed charges are equal in energy, whatever barrier lies between them. A vertical level keeps the atoms of its first charge, and has no attraction between electron and hole. Each method's edges are its own highest filled and lowest empty levels of the same cell with nothing added. They can be tail states, and they and the film's own traps can lie on the miscoordinated atoms that a fast quench leaves. U is the level at which a charge gains an electron less that at which it loses one. It is given only at sites where every carrier is on or beside the defect, so its mean needn't be the difference of the mean levels. A carrier counts as spread if under about half of it lies in a sphere of 15 atoms' volume. So small a cell can't hold a shallow, hydrogen-like state. A state with no unpaired electron is spin-restricted. Each method has its own state of each charge, which is the lowest that it found, except that one with a spread carrier has to be 0.7 eV lower to count, and one with a carrier trapped elsewhere 0.5 eV. Charges that weren't tried can be lower, as the film itself can trap further carriers. A bond is any contact within 0.45 Å of the covalent radii's sum that no third atom bridges at over 80°. Formation energies have the Fermi level at the method's own valence edge, and exchange atoms with N₂ molecules and O₂ molecules. They leave out what the glass itself gained, where undoing the defect shows a gain. An atom's spin or share is that in its Voronoi cell.", "charges_tried": ["+1", "0", "−1"], "site": "6 of 6", "place_angstrom": [3.93, 10.87, 11.56], "bonds_of_the_O_that_was_there_in_r2scan": "La at 2.23, La at 2.29, La at 2.45 Å", "the_host_cells_atoms_by_number_of_bonds_in_r2scan": {"La": {"5": 3, "6": 23, "7": 14, "8": 2}, "O": {"3": 3, "4": 44, "5": 16}}, "structure_before_relaxing_made_from_the_r2scan_host": {"lattice_angstrom": [[11.763, 0.133, 0.508], [0.148, 12.619, -0.641], [0.507, -0.644, 12.442]], "positions_angstrom": {"La1": [4.9, 6.65, 0.11], "La2": [3.25, 6.05, 3.95], "La3": [11.26, 0.66, 9.32], "La4": [10.27, 8.8, 2.62], "La5": [2.39, 3.33, 6.77], "La6": [8.41, 4.09, 10.87], "La7": [2.24, -0.14, 11.68], "La8": [8.56, 5.63, 2.0], "La9": [11.44, 1.19, 5.77], "La10": [11.15, 10.33, 11.17], "La11": [7.39, 9.09, 0.15], "La12": [10.57, 4.49, 8.13], "La13": [5.77, 4.69, 7.75], "La14": [5.37, 11.52, 13.13], "La15": [9.02, 0.75, 11.76], "La16": [5.88, 3.0, 1.33], "La17": [10.83, 2.67, 1.48], "La18": [8.22, 11.24, 5.18], "La19": [4.63, 0.29, 8.05], "La20": [3.09, 0.0, 4.68], "La21": [10.42, 10.08, 7.62], "La22": [5.29, 2.91, 4.64], "La23": [7.67, 7.21, 9.2], "La24": [2.41, 2.78, 2.23], "La25": [2.46, 9.59, 0.31], "La26": [1.73, 9.49, 4.25], "La27": [8.2, 12.56, 1.99], "La28": [4.46, 2.84, 10.71], "La29": [0.79, 7.15, 7.1], "La30": [11.17, 6.83, 11.3], "La31": [8.42, 7.64, 5.76], "La32": [1.03, 3.37, 10.28], "La33": [7.15, 10.84, 9.11], "La34": [8.69, 2.94, 4.54], "La35": [11.38, 5.59, 4.7], "La36": [5.13, 8.79, 6.54], "La37": [3.19, 6.36, 9.71], "La38": [1.31, 6.09, 0.81], "La39": [11.7, 11.97, 2.15], "La40": [7.97, 1.79, 7.76], "La41": [2.54, 10.24, 7.99], "La42": [5.28, 9.07, 2.79], "O43": [1.47, 4.91, 2.9], "O44": [10.33, 1.34, 3.71], "O45": [7.55, 0.8, 4.77], "O46": [3.27, 7.17, 1.8], "O47": [4.41, 1.22, 3.04], "O48": [1.11, 7.24, 4.57], "O49": [9.79, 9.48, 5.41], "O50": [9.73, 9.42, 0.28], "O51": [0.74, 4.85, 6.16], "O52": [6.69, 0.79, 0.65], "O53": [1.86, 7.25, 11.5], "O54": [3.02, 7.94, 7.86], "O55": [6.02, 2.31, 9.01], "O56": [9.95, 2.95, 6.5], "O57": [3.56, 10.74, 2.41], "O58": [0.97, 1.09, 1.41], "O59": [6.95, 3.37, 6.25], "O60": [11.13, 8.57, 9.47], "O61": [6.77, 7.31, 1.73], "O62": [8.06, 9.31, 7.71], "O63": [3.36, 11.28, 6.01], "O64": [6.32, 3.8, 12.03], "O65": [1.75, 2.03, 4.67], "O66": [10.68, 6.77, 1.2], "O67": [4.11, 1.57, 6.24], "O68": [8.5, 3.43, 0.53], "O69": [10.13, 4.22, 3.13], "O70": [8.18, 4.81, 8.68], "O71": [12.67, 11.51, 9.62], "O72": [6.72, 9.39, 4.86], "O73": [3.74, 2.07, 0.28], "O74": [0.88, 9.51, 6.49], "O75": [3.46, 4.86, 11.63], "O76": [0.66, 9.4, 2.09], "O77": [10.22, 12.44, 6.68], "O78": [3.91, 8.33, 4.59], "O79": [7.13, 3.88, 3.13], "O80": [4.99, 10.53, 8.24], "O81": [4.28, 4.15, 2.76], "O82": [9.38, 6.87, 3.82], "O83": [7.45, 9.13, 10.51], "O84": [1.0, 11.84, 3.81], "O85": [10.2, 6.61, 6.96], "O86": [9.74, 0.25, 0.97], "O87": [6.65, 10.83, 1.75], "O88": [8.63, 6.46, 11.32], "O89": [9.62, 11.54, 9.63], "O90": [4.85, 8.98, 0.29], "O91": [0.86, 3.81, 0.19], "O92": [3.5, 4.12, 8.79], "O93": [6.42, 6.92, 7.04], "O94": [0.72, 11.12, -0.45], "O95": [9.54, 11.03, 2.99], "O96": [9.22, 2.01, 9.71], "O97": [11.63, 1.48, 11.48], "O98": [3.16, 1.04, 9.76], "O99": [0.98, 5.73, 9.03], "O100": [10.74, 4.51, 10.67], "O101": [6.94, -0.33, 7.74], "O102": [5.66, 6.17, 9.94], "O103": [4.16, 4.63, 5.79], "O104": [12.28, 2.61, 8.56], "N105": [3.93, 10.87, 11.56]}}, "gap_in_hse06_ev": 4.62, "gap_in_r2scan_ev": 3.64, "levels": [{"charges": "+1/0", "above_valence_edge_in_hse06_ev": 2.65, "below_conduction_edge_in_hse06_ev": 1.97, "above_valence_edge_in_r2scan_ev": 1.87}, {"charges": "0/−1", "above_valence_edge_in_hse06_ev": 2.45, "below_conduction_edge_in_hse06_ev": 2.18, "above_valence_edge_in_r2scan_ev": 1.76}, {"charges": "+1/−1", "above_valence_edge_in_hse06_ev": 2.55, "below_conduction_edge_in_hse06_ev": 2.07, "above_valence_edge_in_r2scan_ev": 1.82}], "vertical_levels": [{"from_charge": "0", "to_charge": "+1", "above_valence_edge_in_hse06_ev": 0.68, "below_conduction_edge_in_hse06_ev": 3.94}, {"from_charge": "0", "to_charge": "−1", "above_valence_edge_in_hse06_ev": 3.56, "below_conduction_edge_in_hse06_ev": 1.06}, {"from_charge": "−1", "to_charge": "0", "above_valence_edge_in_hse06_ev": 1.4, "below_conduction_edge_in_hse06_ev": 3.23}], "u_by_charge_in_hse06_ev": {"0": -0.21}, "states_in_hse06": [{"charge": "+1", "unpaired_electrons": 0, "carriers": "on or beside the defect", "lowest_of_the_charges_tried_at_fermi_levels": "below 2.55 eV", "formation_energy_in_hse06_ev": 2.85, "formation_energy_in_r2scan_ev": 3.51, "correction_included_in_hse06_ev": 0.06, "bonds_of_the_added_N": "O at 1.48, La at 2.35, La at 2.41, La at 2.42 Å", "new_bonds_between_anions": ["O94–N105 at 1.48 Å"], "other_minima": [{"uncorrected_energy_over_this_in_hse06_ev": 0.11, "unpaired_electrons": 0}, {"uncorrected_energy_over_this_in_hse06_ev": 0.83, "unpaired_electrons": 2}], "unpaired_electrons_tried_in_either_method": [0, 2], "starts": {"HSE06": 3, "r²SCAN": 17}, "largest_force_ev_per_angstrom": 0.036, "relaxed_positions_of_atoms_that_moved_over_0.15_angstrom": {"La7": [2.17, 0.24, 11.63], "La10": [11.3, 10.39, 11.17], "La14": [5.19, 11.37, 13.15], "La25": [2.46, 9.3, 0.59], "O57": [3.63, 10.64, 2.59], "O58": [0.82, 1.22, 1.41], "O60": [11.26, 8.67, 9.55], "O94": [1.19, 11.2, -0.54], "O96": [9.11, 1.93, 9.79], "N105": [3.12, 10.9, 12.15]}}, {"charge": "0", "unpaired_electrons": 1, "carriers": "on or beside the defect", "formation_energy_in_hse06_ev": 5.5, "formation_energy_in_r2scan_ev": 5.38, "bonds_of_the_added_N": "La at 2.37, La at 2.42, La at 2.50 Å", "atoms_with_most_spin": [{"atom": "N105", "spin": 0.87}], "other_minima": [{"uncorrected_energy_over_this_in_hse06_ev": 1.21, "unpaired_electrons": 1, "carriers": "some trapped elsewhere in the film"}], "unpaired_electrons_tried_in_either_method": [1], "starts": {"HSE06": 2, "r²SCAN": 16}, "largest_force_ev_per_angstrom": 0.039, "relaxed_positions_of_atoms_that_moved_over_0.15_angstrom": {"N105": [3.87, 10.76, 11.38]}}, {"charge": "−1", "unpaired_electrons": 0, "lowest_of_the_charges_tried_at_fermi_levels": "above 2.55 eV", "formation_energy_in_hse06_ev": 7.95, "formation_energy_in_r2scan_ev": 7.14, "correction_included_in_hse06_ev": 0.07, "bonds_of_the_added_N": "La at 2.22, La at 2.24, La at 2.37 Å", "unpaired_electrons_tried_in_either_method": [0], "starts": {"HSE06": 1, "r²SCAN": 10}, "largest_force_ev_per_angstrom": 0.036}]}